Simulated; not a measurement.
{"formula": "GaAlN2", "space_group": "P-4m2", "property": "point defect", "of": {"defect": "N vacancy"}, "method": {"name": "DD-RSH-CAM supercell at one k-point, with the atoms held where r²SCAN left them after a search in PBEsol, and corrected for its size", "program": "VASP 6.6.1, with our DFT code for the band gap and the permittivities, and pydefect 0.10.1 for the correction", "known_error": "Seven anion vacancies' levels were 0.2 eV from measured ones on average."}, "notes": ["Charges from +3 to −3 were calculated, in a supercell of 72 atoms whose images lie 9.9 Å apart. There, at one mean-value k-point, away from Γ, VASP relaxed 19 defect structures with PBEsol, and then, with r²SCAN, the best at each charge that the defect held. A relaxation stops, often at its first step in the second functional, once it is predicted to gain under 4 meV more in the first or 8 meV in the second, and that gain is counted. One that runs out of steps may have up to 50 meV left. The size correction (after Kumagai and Oba) uses a static permittivity of 8.8 to 8.9 by axis.", "The remaining notes are on the crystal's structure and ground state.", "The gap in r²SCAN is typically 20 to 30% too narrow, by our tests."], "caution": "Some of these results are doubtful; see the notes after them.", "values": {"host_band_gap_eV": 4.8, "stable_charges": [3, 2, 1, 0, -1], "transition_levels": [{"charges": "+3/+2", "above_valence_band_eV": 0.93, "below_conduction_band_eV": 3.87}, {"charges": "+2/+1", "above_valence_band_eV": 1.1, "below_conduction_band_eV": 3.69}, {"charges": "+1/0", "above_valence_band_eV": 4.11, "below_conduction_band_eV": 0.69}, {"charges": "0/-1", "above_valence_band_eV": 4.53, "below_conduction_band_eV": 0.27}]}, "structure": {"cell": {"a": 3.139, "c": 4.423}, "sites": [["Ga", "1a", 0, 0, 0], ["Al", "1c", 0.5, 0.5, 0.5], ["N", "2g", 0, 0.5, 0.2609]], "relaxed_in": "r²SCAN", "starting_structure": "a calculated one from the Open Quantum Materials Database"}, "ground_state": {"method": "r²SCAN", "program": "our DFT code", "energy_above_hull_meV_per_atom": 16, "magnetic_order": "none"}, "notes_on_the_results": {"notes": ["VASP then ran DD-RSH-CAM on six of the defect's structures and on the perfect cell, with the atoms held. Those are the states that were stable in r²SCAN or might become so, and the hybrid hasn't tested any other charge. The valence-band top is the perfect cell's highest level, moved by r²SCAN's step from its k-point to the true top, and the gap of 4.8 eV is DD-RSH-CAM's by our DFT code. DD-RSH-CAM's share of exact exchange falls from 100% at short range to 21% at long range, which is the inverse of the crystal's electronic permittivity, and is half way between at 0.3 Å.", "As the Fermi level rises through the gap, the defect's charge goes from +3 to +2, then +1, then 0, then −1. (+3/+2) lies 0.93 eV above the valence-band top and 3.87 eV below the conduction-band bottom. (+2/+1) lies 1.10 eV above the valence-band top and 3.69 eV below the conduction-band bottom. (+1/0) lies 4.11 eV above the valence-band top and 0.69 eV below the conduction-band bottom. (0/−1) lies 4.53 eV above the valence-band top and 0.27 eV below the conduction-band bottom.", "Counting from the valence-band top, the study from r²SCAN's energies, in HSE06's gap of 4.2 eV, has (+3/+2) at 0.43 eV; (+2/+1) at 0.63 eV; (+1/0) at 3.49 eV; (0/−1) at 4.08 eV. That puts (+3/+2) 3.74 eV, (+2/+1) 3.54 eV, (+1/0) 0.67 eV and (0/−1) 0.08 eV below HSE06's conduction-band bottom.", "At a charge of +3, its 2 nearest Al (at first 1.89 Å away) move about 0.45 Å outwards, and its 2 nearest Ga (at first 1.95 Å away) move about 0.4 Å outwards. At a charge of +2, with one unpaired electron and 53% of the atoms' spin on two Ga and five N, its 2 nearest Al (at first 1.89 Å away) move about 0.25 Å outwards, and its 2 nearest Ga (at first 1.95 Å away) move about 0.15 Å outwards. At a charge of +1, its 2 nearest Al (at first 1.89 Å away) move about 0.15 Å outwards, and its 2 nearest Ga (at first 1.95 Å away) move about 0.05 Å inwards. At a charge of 0, with one unpaired electron and 40% of the atoms' spin on two Ga, its 2 nearest Al (at first 1.89 Å away) move about 0.05 Å outwards, and its 2 nearest Ga (at first 1.95 Å away) move about 0.1 Å inwards. At a charge of −1, its 2 nearest Al (at first 1.89 Å away) move about 0.05 Å inwards, and its 2 nearest Ga (at first 1.95 Å away) move about 0.15 Å inwards.", "The charge +2 is stable by only 0.09 eV, which is within this method's error, so it may not be stable at all.", "The remaining notes are on the crystal's structure and ground state.", "Another structure of this formula, one from the Materials Project in space group P3m1, lies 8 meV per atom below the crystal."]}, "run_times": {"this_property": ["Our DFT code, r²SCAN DFPT permittivity and Born charges with their ground state (4 atoms, 192 k-points, further k-points of its own for the field's response): 10 s on 4 vCPUs (AMD EPYC).", "Our DFT code, RPA@r²SCAN dielectric matrix at one q-point with its ground state (4 atoms, 8 k-points, 391 empty bands, 150 eV screening cutoff): 2 s on 4 vCPUs (AMD EPYC).", "Our DFT code, DD-RSH-CAM single point (4 atoms, 108 k-points): 18 s on 16 vCPUs (Intel Xeon).", "Our DFT code, DD-RSH-CAM's screened stand-in single point with band energies (4 atoms, 108 k-points, bands at 1 k-point): 8 s on 16 vCPUs (AMD EPYC).", "Our DFT code, r²SCAN single point (4 atoms, 192 k-points): 4 s on 4 vCPUs (Intel Xeon).", "Our DFT code, HSE06 single point with band energies (4 atoms, 108 k-points, bands at 1 k-point): 6 s on 16 vCPUs (Intel Xeon).", "Our DFT code, r²SCAN single point with band energies (4 atoms, 567 k-points, bands at 4 k-points): 5 s on 4 vCPUs (Intel Xeon).", "Our DFT code, r²SCAN DFPT Γ-point phonons, permittivity and Born charges with their ground state (4 atoms, 192 k-points, further k-points of its own for the field's response): 11 s on 4 vCPUs (AMD EPYC).", "pydefect, finite-size charge corrections, 27 runs: 2 s each on 4 vCPUs, summing to 54 s.", "Its runs, timed or not, include those on the perfect crystal, and the semilocal search for the defect's structures."]}}